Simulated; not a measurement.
{"formula": "CsSrCdF6", "space_group": "Imma", "property": "orbital make-up of the electronic states", "method": {"name": "r²SCAN, with Löwdin's projections of the states", "program": "our DFT code", "known_error": "In our tests on 61 crystals, our DFT code and VASP agreed within 0.05 eV on a centre and 1 point on a share nine times in ten, but another choice of orbitals often changes a share by 10 to 60% of itself, and typically moves a centre by 0.1 eV, or by 0.3 for an early metal's d and 0.7 for a metal's p."}, "notes": ["Our DFT code projects the states on free atoms' orbitals, made orthogonal by Löwdin's method, and our own script averages over energy, so counts and shares are approximate.", "A shell's centre is the mean energy of the middle 80% of its filled states, over all its element's atoms, and its marks are the means around their 10% and 90% points. Its count includes its share of the bonds, so a formally empty shell has one too.", "What a shell has below the lowest energy that is counted, as in the 2s bands of N, O and F, is left out, so its count can be short.", "In our tests against measurement (in arXiv:1505.05245 and arXiv:2007.11150), r²SCAN put the d states of Zn and Cd 1.6 to 3.2 eV too high.", "Energies are from the valence-band top, and states are counted down to −12 eV, or −17 for Cs 5p and Cd 4d. A shell may have gaps between its marks, so its centre is a mean and needn't be a level. Weight in a distant band can pull a mark far out, and the centre too.", "The shares of the highest filled and the lowest empty state are means over any states that are degenerate with them. Those within 0.3 eV can differ, since a flatter band nearby can outweigh that state.", "The rest of the states lies in shells that aren't named, such as most elements' outer s, or in no orbital, as between the atoms. Most metals' empty p shells aren't projected on, so their neighbours' counts and shares take in part of that weight.", "The empty d shell of Sr is projected on for the shares, and not for the counts.", "The empty d shell of Cs isn't projected on, so the other atoms' shares take in part of that weight.", "The d shell of Sr is wide enough to take in part of the neighbours' states, so its weight in the filled states can be too high.", "These states are calculated without spin–orbit coupling, which would split Cs 5p.", "The remaining notes are on the crystal's structure and ground state.", "By the formula's charges, its anions' p bands have holes, which r²SCAN tends to spread too far. A real crystal would probably trap those, on single anions or between two, and so have a wider gap.", "r²SCAN can choose the wrong magnetic order, or give one to a crystal that really has none."], "structure": {"cell": {"a": 7.951, "b": 8.064, "c": 10.613}, "sites": [["Cs", "4e", 0, 0.25, 0.6488], ["Sr", "4c", 0.25, 0.25, 0.25], ["Cd", "4a", 0, 0, 0], ["F", "4e", 0, 0.25, 0.0931], ["F", "4e", 0, 0.25, 0.3722], ["F", "16j", 0.1834, 0.0307, 0.8633]], "relaxed_in": "r²SCAN", "starting_structure": "a calculated one from the Alexandria database"}, "values": {"filled_shells": {"Cs 5p": {"electrons_per_atom": 6.0, "centre_eV": -4.42, "lower_mark_eV": -4.6, "upper_mark_eV": -3.3}, "Cd 4d": {"electrons_per_atom": 9.7, "centre_eV": -5.71, "lower_mark_eV": -6.3, "upper_mark_eV": -3.1}, "F 2p": {"electrons_per_atom": 5.7, "centre_eV": -1.43, "lower_mark_eV": -3.4, "upper_mark_eV": -0.3}}, "shares_within_0.3_eV_of_the_valence_band_top_percent": {"F 2p": 92, "Cd 4d": 4, "Sr 4d": 1, "the rest": 3}, "shares_within_0.3_eV_of_the_conduction_band_bottom_percent": {"F 2p": 78, "Cd 4d": 20, "the rest": 2}, "shares_of_the_highest_filled_state_percent": {"F 2p": 82, "Cd 4d": 16, "the rest": 1}, "shares_of_the_lowest_empty_state_percent": {"F 2p": 77, "Cd 4d": 20, "Sr 4d": 1, "the rest": 2}}, "ground_state": {"method": "r²SCAN", "program": "our DFT code", "energy_above_hull_meV_per_atom": 67, "magnetic_order": "antiferromagnetic"}, "notes_on_the_results": {"notes": ["The highest energy at which Cs 5p holds most of the states is −4.24 eV, and the next band begins 0.45 eV above that."]}, "run_times": {"this_property": ["Our DFT code, r²SCAN single point with density of states, 2 runs (18 atoms, 5×5×5 k-mesh, 10×10×10 k-mesh for the density of states, spin-polarised): 2.4 to 3.3 min each on 16 vCPUs (Intel Xeon).", "Of these, the runs added for the analysis of the shells (methods run: r²SCAN) used 39 vCPU-minutes.", "Of these, the runs added for the analysis of the band edges (methods run: r²SCAN) used 53 vCPU-minutes.", "A calculation may also rest on runs that weren't added for it."]}}